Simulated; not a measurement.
{"formula": "CsSbH2Cl8", "space_group": "P-1", "property": "spin–orbit splittings at the band edges", "method": {"name": "r²SCAN with spin–orbit coupling", "program": "dft", "known_error": "In our tests on 11 semiconductors with no atom heavier than tellurium, r²SCAN's split-off energies were typically 5% under the measured ones (in Carrier and Wei, arXiv:cond-mat/0403409), while its gaps are usually too narrow, and its spin splittings have had only one test against measurement (Sakano et al., arXiv:1205.3005)."}, "notes": ["The bands, and so the gap, were made self-consistent with spin–orbit coupling, with no atom moved.", "The crystal has an inversion, which with time reversal keeps every level twofold, so no band's spins are split.", "Coordinates of k are in the reciprocal axes of the conventional cell.", "The remaining notes are on the crystal's structure and ground state.", "The gap of a halide in r²SCAN+rVV10 is typically 25 to 35% too narrow, by our tests."], "structure": {"cell": {"a": 6.291, "b": 6.366, "c": 8.009, "alpha": 75.46, "beta": 82.4, "gamma": 81.78}, "sites": [["Cs", "1a", 0, 0, 0], ["Sb", "1g", 0, 0.5, 0.5], ["H", "2i", 0.3918, 0.1917, 0.2722], ["Cl", "2i", 0.1089, 0.5453, 0.7629], ["Cl", "2i", 0.2154, 0.1492, 0.5417], ["Cl", "2i", 0.3016, 0.6706, 0.3413], ["Cl", "2i", 0.4527, 0.2182, 0.1073]], "relaxed_in": "r²SCAN+rVV10", "starting_structure": "a calculated one from the Alexandria database"}, "values": {"r²SCAN_gap_without_the_coupling_eV": 2.48, "r²SCAN_gap_with_the_coupling_eV": 2.49, "valence_top_at": "near k = (0.46, −0.08, 0.42)", "conduction_bottom_at": "Γ", "valence_spin_splitting_meV": 0, "valence_spin_splitting_coefficient_α_eV_Å": 0, "conduction_spin_splitting_meV": 0, "conduction_spin_splitting_coefficient_α_eV_Å": 0}, "ground_state": {"method": "r²SCAN+rVV10", "program": "dft", "energy_above_hull_meV_per_atom": 10, "magnetic_order": "none"}, "notes_on_the_results": {"notes": ["Without the coupling, neither edge is a threefold level that lies clear of the other bands, so no split-off energy is given."]}, "run_times": {"this_property": ["r²SCAN single point (12 atoms, 45 k-points): 7 s on 4 vCPUs (AMD EPYC).", "r²SCAN single point (12 atoms, 144 k-points): 7 s on 16 vCPUs (AMD EPYC).", "r²SCAN single point with band energies, 2 runs (12 atoms, 45 k-points): 6 s (bands at 145 k-points) and 8 s (bands at 67 k-points) on 16 vCPUs.", "r²SCAN single point with band energies (12 atoms, 45 k-points, bands at 30 k-points): 24 s on 4 vCPUs (Intel Xeon).", "r²SCAN+SOC single point with band energies (12 atoms, 45 k-points, with a search for the band edges over many further k-points): 13 s on 16 vCPUs (AMD EPYC).", "Together these used 11 vCPU-minutes."]}}